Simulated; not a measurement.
{"formula": "Zr6IrSe2", "space_group": "P-62m", "property": "relaxed structure and formation energy", "method": {"name": "r²SCAN", "program": "dft", "known_error": "On compounds other than oxides and halides in our tests, it missed measured formation enthalpies by 0.06 eV per atom and volumes by 1.6% on average. Its competing phases and elements may have used any of our builds. Put on one zero, their energies agreed within 0.13 meV per atom in nine of ten, but about one magnetic run in fifty ended in another state."}, "notes": ["A learned potential took the relaxation's first steps, and DFT finished it. No distortion of lower symmetry was looked for, except any that an order of spins or orbitals brings, so the crystal may be unstable against one.", "The values with spin–orbit coupling rest on a further run, with no atom moved. All the others leave it out.", "The hull is built from a list of measured and predicted phases of these elements, in the same method. Most of those were relaxed by a learned potential and then loosely by DFT, which in a few left the potential's cell as it was.", "In our tests the cohesive energies of 22 transition metals missed by 0.4 eV per atom on average, and a compound carries its elements' errors in proportion.", "The states at the Fermi level are averaged over about 0.1 eV.", "A label such as Zr1 counts that element's sites, in the structure's order.", "The formation energy is relative to ω-Zr (lower in r²SCAN than its usual form), fcc Ir and trigonal Se.", "Our list of phases has no other structure of this formula, so none was compared."], "structure": {"cell": {"a": 7.561, "c": 3.642}, "sites": [["Zr", "3f", 0.4149, 0, 0], ["Zr", "3g", 0.7445, 0, 0.5], ["Ir", "1a", 0, 0, 0], ["Se", "2d", "1/3", "2/3", 0.5]], "relaxed_in": "r²SCAN", "before_relaxation": {"source": "a calculated one from the Alexandria database", "space_group": "P-62m", "cell": {"a": 7.6, "c": 3.644}, "sites": [["Zr", "3f", 0.4136, 0, 0], ["Zr", "3g", 0.7433, 0, 0.5], ["Ir", "1a", 0, 0, 0], ["Se", "2d", "1/3", "2/3", 0.5]]}}, "values": {"formation_energy_eV_per_atom": -0.911, "energy_above_hull_meV_per_atom": 49, "cohesive_energy_eV_per_atom": 6.06, "band_gap_eV": 0.0, "states_at_fermi_level_per_eV_per_atom": 0.51, "unenhanced_sommerfeld_coefficient_mJ_per_K2_per_mol_of_atoms": 1.21, "density_g_per_cm3": 8.26, "volume_Å3_per_atom": 20.04, "magnetic_order": "none", "formation_energy_with_spin_orbit_eV_per_atom": -0.912, "band_gap_with_spin_orbit_eV": 0.0, "states_at_fermi_level_with_spin_orbit_per_eV_per_atom": 0.51, "dimensions_of_bonding": 3, "is_polar": false, "nearest_neighbours_Å": {"Zr–Ir": 2.65, "Zr–Se": 2.86}, "neighbours": {"Zr1": "4 Se at 2.91 Å, 8 Zr (2 at 3.09, 4 at 3.29 and 2 at 3.64 Å) and 1 Ir at 3.14 Å", "Zr2": "2 Ir at 2.65 Å, 2 Se at 2.86 Å and 10 Zr at 3.09 to 3.64 Å", "Ir": "9 Zr (6 at 2.65 and 3 at 3.14 Å)", "Se": "9 Zr (3 at 2.86 and 6 at 2.91 Å)"}, "shortest_distances_of_other_pairs_Å": {"Ir–Ir": 3.64}, "lowest_mixture_of_other_formulas": [{"formula": "Zr2Se", "space_group": "Pnnm", "share_of_atoms": 0.667, "formation_energy_eV_per_atom": -1.058, "structure_is_from": "the Materials Project"}, {"formula": "Zr2Ir", "space_group": "Pnma", "share_of_atoms": 0.333, "formation_energy_eV_per_atom": -0.765, "structure_is_from": "Alexandria"}], "energy_above_that_mixture_meV_per_atom": 49}, "notes_on_the_results": {"notes": ["Through its 4 Se, Zr1 shares edges with 8 Zr, and corners with 16 Zr (Zr–Se–Zr 69 to 141°). Through its 2 Se, Zr2 shares edges with 2 Zr, and corners with 12 Zr (Zr–Se–Zr 69 to 141°). That count leaves out Ir.", "No lower state came from starting with parallel or opposed spins."]}, "run_times": {"relaxation_and_ground_state": ["The learned potential PET-MAD, first guess at the structure, which DFT may not use (9 atoms): 13 s on 4 vCPUs (AMD EPYC).", "r²SCAN single point, 9 runs: from 11 s (9 atoms, 250 k-points, light settings) to 45 s (18 atoms, 5×5×5 k-mesh, spin-polarised, light settings) on 4 vCPUs (AMD EPYC), summing to 3.7 min.", "r²SCAN single point, 3 runs (18 atoms, spin-polarised, light settings): from 24 s (5×5×5 k-mesh) to 44 s (180 k-points) on 16 vCPUs (AMD EPYC), summing to 96 s.", "r²SCAN relaxation (9 atoms, 250 k-points, 6 steps): 34 s on 4 vCPUs (AMD EPYC).", "r²SCAN single point with band energies (9 atoms, 297 k-points, bands at 132 k-points): 7 s on 16 vCPUs (AMD EPYC).", "r²SCAN single point with density of states (9 atoms, 128 k-points, 1,024-point k-mesh for the density of states): 23 s on 4 vCPUs (AMD EPYC).", "r²SCAN+SOC single point with density of states (9 atoms, 128 k-points, 1,024-point k-mesh for the density of states): 19 s on 16 vCPUs (AMD EPYC).", "Together these used 52 vCPU-minutes."]}}